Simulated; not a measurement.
{"formula": "Au2AgAl", "space_group": "I4/mmm", "property": "relaxed structure and formation energy", "method": {"name": "r²SCAN", "program": "dft", "known_error": "On alloys and other crystals with few anions or none in our tests, it missed measured formation enthalpies by 0.05 eV per atom and volumes by 1.5% on average. Its competing phases and elements may have used any of our builds. Put on one zero, their energies agreed within 0.13 meV per atom in nine of ten, but about one magnetic run in fifty ended in another state."}, "notes": ["The values with spin–orbit coupling rest on a further run, with no atom moved. All the others leave it out.", "The hull is built from a list of measured and predicted phases of these elements, in the same method. Most of those were relaxed by a learned potential and then loosely by DFT, which in a few left the potential's cell as it was.", "In our tests the cohesive energies of 22 transition metals missed by 0.4 eV per atom on average, and a compound carries its elements' errors in proportion.", "The states at the Fermi level are averaged over about 0.1 eV.", "The formation energy is relative to fcc Au, fcc Ag and fcc Al."], "values": {"formation_energy_eV_per_atom": -0.192, "energy_above_hull_meV_per_atom": 63, "cohesive_energy_eV_per_atom": 3.52, "band_gap_eV": 0.0, "states_at_fermi_level_per_eV_per_atom": 0.25, "unenhanced_sommerfeld_coefficient_mJ_per_K2_per_mol_of_atoms": 0.59, "density_g_per_cm3": 13.14, "volume_Å3_per_atom": 16.7, "magnetic_order": "none", "formation_energy_with_spin_orbit_eV_per_atom": -0.2, "band_gap_with_spin_orbit_eV": 0.0, "states_at_fermi_level_with_spin_orbit_per_eV_per_atom": 0.25, "dimensions_of_bonding": 3, "is_polar": false, "nearest_neighbours_Å": {"Au–Ag": 2.8, "Au–Al": 2.8}, "neighbours": {"Au": "4 Ag at 2.80 Å, 4 Al at 2.80 Å and 4 Au at 3.11 Å", "Ag": "8 Au at 2.80 Å and 4 Al at 3.11 Å", "Al": "8 Au at 2.80 Å and 4 Ag at 3.11 Å"}, "lowest_mixture_of_other_formulas": [{"formula": "Au7Al4", "space_group": "P2_1/m", "share_of_atoms": 0.642, "formation_energy_eV_per_atom": -0.349, "structure_is_from": "our own calculations"}, {"formula": "Ag3Au", "space_group": "Pm-3m", "share_of_atoms": 0.333, "formation_energy_eV_per_atom": -0.059, "structure_is_from": "the Materials Project"}, {"formula": "AuAl2", "space_group": "Fm-3m", "share_of_atoms": 0.025, "formation_energy_eV_per_atom": -0.483, "structure_is_from": "the Materials Project"}], "energy_above_that_mixture_meV_per_atom": 63}, "structure": {"cell": {"a": 4.394, "c": 6.919}, "sites": [["Au", "4d", 0, 0.5, 0.25], ["Ag", "2a", 0, 0, 0], ["Al", "2b", 0, 0, 0.5]], "relaxed_in": "r²SCAN", "before_relaxation": {"source": "a calculated one from the Alexandria database", "space_group": "Immm", "cell": {"a": 3.781, "b": 4.377, "c": 8.35}, "sites": [["Au", "4i", 0, 0, 0.2737], ["Ag", "2b", 0, 0.5, 0.5], ["Al", "2d", 0.5, 0, 0.5]]}}, "notes_on_the_results": {"notes": ["DFT reaches this structure both by itself and after a learned potential has taken the relaxation's first steps. No distortion of lower symmetry was looked for, except any that an order of spins or orbitals brings, so the crystal may be unstable against one.", "The crystal's relaxation began in space group Immm with 4 atoms in the primitive cell, and ended within 0.03 Å of the higher symmetry of space group I4/mmm.", "Another structure of this formula, one from Alexandria in space group P4/mmm, lies 51 meV per atom below the crystal. That structure has a formation energy of −0.243 eV per atom and 16.7 Å³ per atom, and is listed with 4 atoms in its primitive cell. On its own mesh of k-points, that structure's gap is zero in r²SCAN.", "No lower state came from starting with parallel spins."]}, "run_times": {"relaxation_and_ground_state": ["The learned potential PET-MAD, first guess at the structure, which DFT may not use (4 atoms): 10 s on 4 vCPUs (Intel Xeon).", "r²SCAN single point, 5 runs (4 atoms): from 7 s (128 k-points, spin-polarised) to 14 s (480 k-points, spin-polarised, light settings) on 4 vCPUs (Intel Xeon), summing to 49 s.", "r²SCAN relaxation, 5 runs (4 atoms): from 15 s (576 k-points, 5 steps) to 37 s (600 k-points, 10 steps) on 4 vCPUs (Intel Xeon), summing to 2.0 min.", "r²SCAN relaxation (4 atoms, 15×15×15 k-mesh, 8 steps): 45 s on 16 vCPUs (Intel Xeon).", "r²SCAN single point with band energies (4 atoms, 9×9×9 k-mesh, bands at 540 k-points): 19 s on 4 vCPUs (Intel Xeon).", "r²SCAN single point with density of states (4 atoms, 2,025 k-points): 26 s on 4 vCPUs (Intel Xeon).", "r²SCAN+SOC single point with density of states (4 atoms, 2,025 k-points): 46 s on 16 vCPUs (Intel Xeon).", "Together these used 39 vCPU-minutes."]}}